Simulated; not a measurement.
{"film": "amorphous In–Ga oxide (In:Ga = 1:5)", "defect": "one added H", "series": "Added H atoms in amorphous In–Ga oxide (In:Ga = 1:5), from site to site", "method": "Plane-wave PAW DFT in our DFT code, at the one k-point (¼, ¼, ¼) and at the film's own fixed lattice. r²SCAN found the structures, with the middle of a smooth cutoff at 330 eV in the searches and then at 540 eV. HSE06, DD-PBE0 and HISS are single points at those structures, at 510 eV. DD-PBE0 has 1/ε∞ = 0.298 of exact exchange, by the film's calculated ε∞, and HISS is a double range-separated hybrid. An even number of electrons was relaxed without spin, and then tested for a lower magnetic state in r²SCAN, but in the hybrids only at saddles with a narrow gap. \"HSE06, relaxed\" is no single point, but has each structure converged again in HSE06. At each charge DFT relaxed starting structures about the site, and for a full shell that stayed there a learned potential proposed more. The lowest form at the site was taken, which needn't be the lowest in the cell. Where hops were searched, it then settled, step by step, into any lower minimum that it reaches with its electrons kept, either over less than 0.2 eV or, if that minimum is no hop away, by a way no higher than its lowest hop. Values are for the settled form unless they say otherwise. H was searched throughout one sphere, of radius 3.5 Å about an O, so its forms lie at different places. At +1 it's a hydroxyl. At −1 it was searched as H⁻ on metal, and separately as a hydroxyl beside two electrons that metals trap within 4.2 Å of the H, and a level takes the lower of those in each method unless it says otherwise. That second search mostly began by drawing two metals together as the O between them made way. It had no learned potential, hops or settling, so how fast its form arises is unknown, and charge 0 wasn't started from it. A formation energy has the Fermi level at the conduction edge, counts O from ½O₂ and H from ½H₂ at rest, and has Kumagai and Oba's correction for a charge's images. A level (q/q′) is the Fermi level at which those charges tie. Levels are counted from the same method's conduction edge in the perfect cell, with its atoms at rest, so a negative one is in the gap and a positive one in the band. That edge is at Γ, from a 2×2×2 mesh. Electrons that spread over more than a quarter of the atoms are the band's, and give no value. Atoms' shares and charges, lengths and harmonic wavenumbers are r²SCAN's. A free energy adds the ideal gas and three modes for each atom that comes or goes, and no other change in the film's vibrations or edges. To see whether the glass itself had relaxed, each full shell's form was undone, with any missing O put back in the best of up to 25 holes. A form one hop away wasn't, and may include such a gain. It's the end of one of the lowest few hops, and others may end lower. In, Ga and Zn count as bonded to O within 2.65, 2.35 and 2.5 Å, and to H within 2.45, 2.2 and 2.25. A bond to O is broken or made if it passes that by 0.15 Å on both sides. Coordinates are in Å from the O, the vacant site, the H or the middle of two H.", "film's_making": "The film is modelled by 8 cubic, periodic and stoichiometric cells of 180 atoms, with no surface and no hydrogen of their own. A learned potential cooled each from a melt, at 10 K/ps from 1,900 to 700 K, at no pressure. r²SCAN relaxed the cells to zero pressure, though a cube keeps a shear stress of about 1 GPa, and aged them: it put a vacancy (neutral, and +2) or a proton at each O, or a hydride beside each metal atom, relaxed, undid that and relaxed again, and kept any form that was over 0.04 eV lower with no O–O or metal–metal bond. A wider search can still find lower ones. A sputtered or ALD film isn't made so, and its structure may differ.", "known_errors": "At 34 sites r²SCAN's search was repeated with twice the effort and another seed. Of their 60 forms, 49 kept their energy within 0.05 eV. Seven came out lower, by up to 0.4 eV (about 30% of r²SCAN's gap), and four higher, by up to 0.75. Forms in five compositions were relaxed again in cells eight times as large, in r²SCAN at the lower cutoff and with no new search. Some bare vacancies then gave their electrons to the band, and fell by 0.4 to 1.5 eV (30% of r²SCAN's gap or more), so the small cell can hold forms that a film wouldn't. They were all three neutral ones whose filled level lay within 0.3 eV of the conduction edge, three of 13 from there to 0.7, and seven of nine at +1 within 0.6, but none of 13 deeper forms. With electrons kept at the defect, 39 levels moved by 0.05 eV (root mean square; 4% of that gap), and 81 formation energies by 0.06, but 20 others, in which more than five atoms move over 0.5 Å, by 0.18 (15%). At the same structures, 16 r²SCAN levels differed in VASP by 0.04 eV, and 40 formation energies by 0.07 (root mean squares; 3 and 5% of the gap). From each method's conduction edge, 29 levels lay on average 0.57 eV higher in r²SCAN than in the RPA with G₀W₀'s edge, and 0.40 higher in HSE06 (19 and 14% of G₀W₀'s gap). DD-PBE0's and HISS's differed from the RPA's by 2 and 5% of it (root mean squares), though their gaps are 17% wider. Those tests were made before the hydroxyl was searched at −1. With about twice the starts its energy stayed within 0.05 eV at 17 of 24 sites, fell at six, by up to 0.3 eV (about 25% of r²SCAN's gap), and rose at one, by 0.4. A site then also starts from the whole cell's other minima, which lowered about one in eight, by a median of 0.3 eV and up to 1.2. Others may be missed by as much. In cells eight times as large, 20 forms with two electrons trapped beside one H were relaxed again too. Five of the nine whose filled level lay over r²SCAN's conduction edge or within 0.3 eV of it gave them to the band, but none of 11 deeper ones. With their electrons kept, their levels moved by 0.05 eV (root mean square; 3% of r²SCAN's gap). With the hydroxyl, 13 r²SCAN levels differed in VASP by 0.02 eV (2% of the gap), and 11 lay on average 0.57 eV over the RPA's, HSE06's 0.36 over, DD-PBE0's 0.04 under and HISS's 0.06 over (19, 12, 1 and 2% of G₀W₀'s gap). The correction for images puts its whole charge at the H, which by a model of two point charges lowers its level by about 0.02 eV.", "lab_check": "We found no measured thermodynamic level or formation energy of this defect in an amorphous film, so those and their trends with composition are unchecked. r²SCAN and HSE06 make H a shallow donor in crystalline ZnO, In₂O₃ and β-Ga₂O₃, as H or muonium is observed to be, while DD-PBE0 and HISS put its (+1/−1) level 0.3 eV under β-Ga₂O₃'s conduction edge. In dense amorphous InGaZnO₄ each method makes the lowest H⁺ stabler than the lowest H⁻ up to the conduction edge, in all eight cells, and in HSE06 no neutral atom was stable at any of 58 sites, as measured carriers and muons imply. A hydroxyl beside two trapped electrons, which was searched after that check, is stabler than the cell's lowest H⁺ at the edge in one of them in DD-PBE0 and HISS, and in none in r²SCAN or HSE06. With no bar set, H⁻'s filled level there (at the 50 or so sites where it stood out from the valence band) was on average 27% shallower in HSE06 than a measured state that grows with H but may be OH's, and 3 to 6% deeper in HISS and DD-PBE0. Five of hydrogen's harmonic wavenumbers in crystalline ZnO and In₂O₃ were 5.3% from measured ones in r²SCAN (root mean square, with the stretches' anharmonicity taken out), which just misses our bar of 5%. HSE06's gap of amorphous InGaZnO₄ is 21% under measured ones, and DD-PBE0's and HISS's are 8 to 9% over.", "cell": {"atoms": "In12 Ga60 O108", "side_Å": 13.06, "film's_density_g/cm³": 5.5}, "site": "cell 4, site 110, an O that was chosen at random, apart from its cell's others", "cell's_gap_eV": {"r²SCAN": 2.01, "HSE06": 3.14, "DD-PBE0": 4.34, "HISS": 4.18, "HSE06, relaxed": 3.17}, "calculated_static_permittivity_in_the_correction": 11.8, "charges": [{"charge": "+1", "starting_structures": "58, of which 8 went to another place or bonding", "hydrogen_is": "a hydroxyl", "hydrogen": [{"nearest_O_Å": 0.977, "next_O_Å": 1.95, "between_those_O_Å": 2.78, "nearest_O's_metals": "Ga at 1.90 Å (4 O), Ga at 2.06 Å (5 O)", "Bader_charge_e": 0.63}], "from_the_chosen_site_Å": 1.22, "film's_change": {"furthest_move": "Ga by 1.00 Å", "move_over_0.5_Å": "1 Ga and 4 O", "bonds_broken": "1 In–O and 4 Ga–O", "bonds_made": "2 Ga–O"}, "atoms_within_3.5_Å_xyz": "H 0.00 0.00 0.00; O 0.86 -0.07 -0.46; O -1.20 1.34 0.75; Ga 1.50 1.69 -0.77; O -0.43 -1.39 1.96; Ga 1.00 -1.81 -1.54; O -0.93 -1.86 -1.55; Ga -1.95 1.97 -0.78; O -1.02 1.50 -2.26; Ga 1.24 -0.85 2.51; O -2.89 -0.88 0.35; In -2.15 -0.10 2.17; Ga -0.51 2.41 2.10; O 1.27 1.95 2.31; Ga -2.24 -2.39 -0.41; O 0.86 3.23 0.00; Ga 3.36 -0.56 0.08; In -1.12 -0.47 -3.22; O 2.88 -0.36 1.87", "H's_wavenumbers_cm⁻¹": [3528, 979, 745], "formation_energy_eV": {"r²SCAN": -0.57, "HSE06": -0.42, "DD-PBE0": 0.01, "HISS": -0.26, "HSE06, relaxed": -0.37}, "of_which_the_images'_correction_in_r²SCAN_eV": 0.1, "to_add_for_a_free_energy_eV": {"for its H, against 0.05 bar of H₂": {"100 °C": 0.44}}}, {"charge": "0", "searched_without": "any start from the hydroxyl beside trapped electrons, which with one electron may be a form too, and the lowest", "starting_structures": "3, of which 3 gave electrons to the conduction band", "no_form": "r²SCAN found none here, and the hybrids weren't tried."}, {"charge": "−1", "searched_as": "H⁻ on metal", "starting_structures": "45, of which 5 went to another place or bonding and 11 gave electrons to the conduction band", "hydrogen_is": "H on metal", "hydrogen": [{"nearest_O_Å": 2.438, "its_metals": "Ga at 1.52 Å (3 O)", "Bader_charge_e": -0.36}], "from_the_chosen_site_Å": 1.55, "film's_change": {"furthest_move": "O by 1.01 Å", "move_over_0.5_Å": "4 O and 2 Ga", "bonds_broken": "5 Ga–O", "bonds_made": "1 Ga–O"}, "atoms_within_3.5_Å_xyz": "H 0.00 0.00 0.00; Ga 1.05 1.08 0.20; O -1.57 1.06 -1.54; O 1.11 -1.80 1.24; O -1.56 0.91 1.71; Ga 0.61 -2.48 -0.41; Ga -2.28 1.38 0.10; O -1.24 -2.46 -0.62; In -1.41 -0.99 -2.24; O 2.77 0.44 0.36; O 0.77 -1.75 -2.10; O 1.47 1.94 -1.52; O 0.65 2.76 0.91; Ga -0.19 1.95 -2.44; Ga 2.96 -1.35 1.13", "H's_wavenumbers_cm⁻¹": [2084, 804, 620], "highest_filled_Kohn–Sham_level_with_over_8%_on_H,_where_near_or_over_the_valence_edge_eV": {"r²SCAN": -1.88, "HSE06": -2.87, "DD-PBE0": -4.04, "HISS": -3.82, "HSE06, relaxed": -2.87}, "formation_energy_eV": {"r²SCAN": 0.86, "HSE06": 0.75, "DD-PBE0": 0.28, "HISS": 0.43, "HSE06, relaxed": 0.73}, "of_which_the_images'_correction_in_r²SCAN_eV": 0.09}, {"charge": "−1", "searched_as": "a hydroxyl beside two trapped electrons", "starting_structures": "91, of which 20 gave electrons to the conduction band, 17 went to another place or bonding and 8 trapped their charge elsewhere in the film, but the structure given came from a search of the whole cell, whose runs are in that one's record", "hydrogen_is": "a hydroxyl", "hydrogen": [{"nearest_O_Å": 0.964, "next_O_Å": 2.3, "between_those_O_Å": 2.85, "nearest_O's_metals": "Ga at 1.97 Å (5 O), Ga at 2.09 Å (5 O), Ga at 2.25 Å (5 O)", "Bader_charge_e": 0.59}], "trapped_electrons": {"of_the_highest_filled_level": "Ga with 3 O has 21% (and gains 0.68 e), Ga with 3 O has 19% (and gains 0.58 e)", "closest_of_those_metals": "Ga–Ga at 2.38 Å, against 3.31 in the perfect film"}, "from_the_chosen_site_Å": 3.42, "film's_change": {"furthest_move": "O by 1.26 Å", "move_over_0.5_Å": "2 O and 2 Ga", "bonds_broken": "1 In–O and 4 Ga–O", "bonds_made": "2 Ga–O"}, "atoms_within_3.5_Å_xyz": "H 0.00 0.00 0.00; O -0.36 -0.32 0.83; O 1.64 1.60 0.20; O 1.69 -0.66 -1.70; Ga 2.56 0.08 -0.20; Ga -0.23 0.83 2.42; O -2.53 0.25 -0.92; Ga -0.37 -2.32 1.45; Ga -2.61 -0.30 0.84; O -0.06 -2.83 -0.37; In 0.20 2.98 -0.40; Ga 0.81 -2.24 -1.96; O -0.22 2.12 -2.30; Ga -1.86 1.31 -2.25; O -0.13 2.68 1.80; O -2.23 1.05 2.10; O 2.87 -1.22 1.09; O -2.24 -2.03 1.43; O 1.62 0.80 2.82; O 0.22 -1.48 3.00", "H's_wavenumbers_cm⁻¹": [3746, 792, 608], "trapped_electrons'_Kohn–Sham_level_eV": {"r²SCAN": -0.92, "HSE06": -1.62, "DD-PBE0": -2.69, "HISS": -2.3}, "formation_energy_eV": {"r²SCAN": 0.04, "HSE06": -0.18, "DD-PBE0": -0.66, "HISS": -0.52}, "of_which_the_images'_correction_in_r²SCAN_eV": 0.03, "to_add_for_a_free_energy_eV": {"for its H, against 0.05 bar of H₂": {"100 °C": 0.43}}}], "level_(+1/−1)_from_the_conduction_edge_eV": {"r²SCAN": 0.31, "HSE06": 0.12, "DD-PBE0": -0.33, "HISS": -0.13}, "that_level_with_each_form_at_−1_eV": {"searched as H⁻ on metal": {"r²SCAN": 0.72, "HSE06": 0.59, "DD-PBE0": 0.13, "HISS": 0.35, "HSE06, relaxed": 0.55}, "searched as a hydroxyl beside two trapped electrons": {"r²SCAN": 0.31, "HSE06": 0.12, "DD-PBE0": -0.33, "HISS": -0.13}}, "stable_charge_at_the_conduction_edge,_before_any_hop": {"r²SCAN": "+1", "HSE06": "+1", "DD-PBE0": "−1", "HISS": "−1"}, "those_methods_agree_on_it": false, "notes": ["At charge +1, the film doesn't go back once the defect is undone, but in r²SCAN stays 0.06 eV over where it began.", "In the first form at −1, the film doesn't go back once the defect is undone, but in r²SCAN stays 0.12 eV over where it began.", "In the second form at −1, relaxing in HSE06 led to another structure, with a move of 0.7 Å, so that has no value.", "In the second form at −1, the film doesn't go back once the defect is undone, but in r²SCAN stays 0.07 eV over where it began."], "note_on_the_runs": "A run of rough relaxations has up to four, with the time of all and the steps of the longest.", "run_times": ["rough r²SCAN relaxations of a search, in our DFT code, 59 runs (180 to 181 atoms): 71 to 2,624 s each on 4 vCPUs (AMD EPYC, Intel Xeon).", "relaxations with a learned potential, and not DFT, 2 runs (181 atoms): 8 s each on one shared H100.", "r²SCAN relaxation and single point, in our DFT code, 6 runs (180 to 181 atoms): 186 to 634 s each on 8 vCPUs (AMD EPYC, Intel Xeon).", "single points in HSE06, DD-PBE0, HISS, with the search for lower states, in our DFT code, 2 runs (181 atoms): 1,159 to 1,526 s each on 16 vCPUs (Intel Xeon).", "HSE06 relaxation and single point, in our DFT code, 2 runs (181 atoms): 432 to 776 s each on 16 vCPUs (AMD EPYC, Intel Xeon).", "r²SCAN force constants by finite differences, in our DFT code, 3 runs (181 atoms): 338 to 501 s each on 8 vCPUs (AMD EPYC, Intel Xeon).", "the molecule H₂ in each method, in our DFT code (2 atoms): 52 s on one H200.", "single points in HSE06, DD-PBE0, HISS, with the search for lower states, in our DFT code (181 atoms): 42 s on one H100.", "HSE06 relaxation and single point, in our DFT code (181 atoms): 22 s on one H100.", "rough r²SCAN relaxations of a search, in our DFT code (180 atoms): 13 s on one H200.", "r²SCAN relaxation and single point, in our DFT code (180 atoms): 11 s on one H200.", "single points in HSE06, DD-PBE0, HISS, with the search for lower states, in our DFT code (180 atoms): 37 s on one H200.", "HSE06 relaxation and single point, in our DFT code (180 atoms): 20 s on one H200.", "single points in r²SCAN, HSE06, DD-PBE0, HISS, with the search for lower states, in our DFT code (180 atoms): 137 s on one H200.", "single points in HSE06, with the search for lower states, in our DFT code (180 atoms): 36 s on one H200."]}